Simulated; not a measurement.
{"formula": "Zr4PdPt", "space_group": "P4/mcc", "property": "plasma frequency and Fermi velocity", "method": {"name": "r²SCAN", "program": "The DFT code and BoltzTraP2 26.3.1", "known_error": "In our tests on 28 metals, its plasma frequencies missed the measured ones by 13% in the median and were mostly too high, most of all in the magnets Fe and FeSn, at 1.7 and 2.6 times the measured."}, "notes": ["BoltzTraP2 interpolated the bands from 1440 irreducible k-points. The sums over the Fermi surface are at 300 K, without spin–orbit coupling. The plasma frequency is Drude's, unscreened. All electrons are taken to have one mean free path λ, which isn't calculated. Correlations that make electrons heavier are left out."], "structure": {"cell": {"a": 6.676, "c": 5.45}, "sites": [["Zr", "8m", 0.1602, 0.3426, 0], ["Pd", "2a", 0, 0, 0.25], ["Pt", "2c", 0.5, 0.5, 0.25]], "relaxed_in": "r²SCAN", "starting_structure": "a calculated one from the Alexandria database"}, "values": {"plasma_frequency_eV": 2.37, "rms_fermi_velocity_1e5_m_per_s": 2.05, "resistivity_times_mean_free_path_1e-16_ohm_m2": 19.8, "lowest_plasma_frequency_eV": 2.15, "highest_plasma_frequency_eV": 2.77, "resistivity_times_mean_free_path_along_best_axis_1e-16_ohm_m2": 16.2, "resistivity_times_mean_free_path_along_worst_axis_1e-16_ohm_m2": 22.3}, "ground_state": {"method": "r²SCAN", "program": "dft", "energy_above_hull_meV_per_atom": 7, "magnetic_order": "none"}, "notes_on_the_results": {"notes": ["The plasma frequency is 2.15 eV in the ab plane and 2.77 along c, with a root mean square of 2.37. On their own k-mesh, these sums have 1.04 states per eV and atom at the Fermi level.", "The resistivity times λ is 22.3 × 10⁻¹⁶ Ω m² in the ab plane and 16.2 along c, with a harmonic mean of 19.8."]}, "run_times": {"this_property": ["r²SCAN single point with band energies (12 atoms, 180 k-points, bands at 42 k-points): 17 s on 4 vCPUs (AMD EPYC).", "r²SCAN single point with band energies, 9 runs (12 atoms, 180 k-points): from 14 s (bands at 320 k-points) to 38 s (bands at 720 k-points) on 16 vCPUs, summing to 3.4 min.", "BoltzTraP2, band interpolation and Boltzmann transport, 5 runs (12 atoms, 13 bands): from 3 s (225 irreducible k-points) to 22 s (1,440 irreducible k-points) on 4 vCPUs (Intel Xeon), summing to 38 s.", "Together these used 57 vCPU-minutes."]}}